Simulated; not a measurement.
{"formula": "MnFe3Pd12", "space_group": "P4/mmm", "property": "Bader charges", "method": {"name": "r²SCAN, with Bader's analysis of the density", "program": "our DFT code", "known_error": "In our tests on over 100 crystals, our DFT code's and VASP's mean charges of an element differed by 0.01 e in the median, and by about 0.3 e at most, in perchlorates, where our DFT code's match a calculation with all the electrons."}, "notes": ["Sites are numbered by element in the order of the structure's list, and are given only where an element's atoms differ by 0.05 e or more.", "A Bader charge is not an oxidation state: in a salt it's usually smaller, and in an alloy it also counts how the atoms share the space.", "Our own script averages the atoms' charges, and gives any maximum of the density on a bond between two like atoms of a non-metal or metalloid to those atoms.", "Electrons between the atoms, as in an electride, count as an atom's unless the density has a maximum there.", "The remaining notes are on the crystal's structure and ground state.", "r²SCAN puts the magnetic metals Cr, Fe and Co too low in energy beside many of their compounds, so one that has been made can seem unstable, most of all where that element is among its competing phases.", "r²SCAN can give a metal moments that are too large, or that the real one lacks, and can choose the wrong order."], "structure": {"cell": {"a": 3.869, "c": 15.484}, "sites": [["Mn", "1a", 0, 0, 0], ["Fe", "1b", 0, 0, 0.5], ["Fe", "2g", 0, 0, 0.2496], ["Pd", "1c", 0.5, 0.5, 0], ["Pd", "1d", 0.5, 0.5, 0.5], ["Pd", "2h", 0.5, 0.5, 0.2521], ["Pd", "4i", 0, 0.5, 0.1284], ["Pd", "4i", 0, 0.5, 0.376]], "relaxed_in": "r²SCAN", "starting_structure": "a calculated one from the Alexandria database"}, "values": {"mean_charges_e": {"Mn": 0.95, "Fe": 0.85, "Pd": -0.29}, "charges_of_unlike_sites_e": {"Pd1": -0.35, "Pd2": -0.28, "Pd3": -0.27, "Pd4": -0.3, "Pd5": -0.28}, "mean_basin_volumes_Å3": {"Mn": 10.9, "Fe": 10.8, "Pd": 15.7}}, "ground_state": {"method": "r²SCAN", "program": "our DFT code", "energy_above_hull_meV_per_atom": 2, "magnetic_order": "ferromagnetic"}, "run_times": {"this_property": ["Our DFT code, r²SCAN single point with Bader charges (16 atoms, 864 k-points, spin-polarised): 84 s on 16 vCPUs (AMD EPYC)."]}}